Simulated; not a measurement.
{"subject": "Segregation of Mo in place of Al to the Σ11 (113)[1-10] symmetric tilt boundary of Al3Sc (L12)", "series": ["Guests in place of Al at the Σ11 (113)[1-10] symmetric tilt boundary of Al3Sc (L12), in which the guest changes", "Mo in place of Al at the grain boundaries of Al3Sc (L12), in which the boundary changes"], "method": "Plane-wave PAW r²SCAN, at a cutoff of 450 eV, with no spin–orbit coupling, zero-point energy or entropy. The periodic cell has 176 sites and one guest for every 1.11 nm² of the boundary, 10.0 Å from its images. Its size is fixed, and its second boundary, whose atoms are held, is 13.8 Å away. The learned potential PET-MAD proposed forms at the boundary from 55 starts. r²SCAN relaxed 6 of those forms, mostly the likeliest to be lowest. The perfect crystal, in a cell of 108 sites, was searched likewise. Throughout, the perfect crystal included, the guest replaces one Al atom. It may prefer another sort of site, which isn't compared here. A guest beside a vacancy wasn't tried, and a large one may lie lower there. Relaxations ran to 0.015 eV/Å, looser than the program's default, on 4 k-points with a Gaussian smearing of 0.25 eV. Each energy is a single point on 18 k-points, at a smearing of 0.15 eV, with a search for lower electronic states, extrapolated to no smearing. In those the program solves a few k-points and interpolates to the rest, which isn't its default, and the search's trials take a coarser mesh. The other cells' meshes are about as dense. The other methods are such single points on r²SCAN's lowest structures, scaled to their own volume of Al3Sc: PBEsol (300 eV, lengths × 0.9961) and RPBE (300 eV, lengths × 1.0128). Neighbours are an element's atoms up to 1.25 times as far as its nearest. A Bader charge is left out where the program warned that the basins are ill-defined. A segregation energy is a form's energy less that of the guest's lowest form in the perfect crystal, so a negative one means that the boundary binds it. Whether the guest would dissolve or precipitate isn't tested.", "known_errors": "In our tests on 6 cases in conducting compounds, twice the area moved the lowest segregation energy by 0.03 eV on average (3% of the mean size, and at most 0.05 eV), and the change in the work of separation by 0.02 eV on average (2% of the mean size, and at most 0.03 eV). Harder searches on other potentials found a form over 0.05 eV lower, in the bulk or at the boundary, in 1 of 20 random cases, and on the faces in 1 of 20. The wider cells were of NiAl, RuAl and TiN, the searches were in those, ZrN and TaN, and neither had a silicide or an antisite.", "lab_check": "Too few measurements could be compared to pass or fail our segregation energies in conducting compounds. Against the only one, a loosely measured free energy in NiAl, r²SCAN bound the guest too strongly, by 438% of the measured size.", "clean_boundary": {"method": "r²SCAN", "crystal": "L12", "sigma": 11, "disorientation_deg": 50.48, "energy_J_m2": 0.538, "excess_volume_A": 0.29, "work_of_separation_J_m2": 2.57, "roomiest_hole_radius_A": 2.23, "roomiest_hole_radius_in_the_bulk_A": 2.04, "repeat_in_coincidence_cells": 1, "found_by": "A search of 1,468 trials on interatomic potentials, ranked by the learned PET-MAD, varied the grains' slide, the boundary's number of atoms and its repeat, at the crystal's composition. r²SCAN relaxed the lowest candidates, and this is the lowest of those that ended soundly, or the simplest that ties with it."}, "in_the_perfect_crystal": [{"form": "in place of Al", "r²SCAN": {"site_without_the_guest": {"neighbours": "4 Sc at a mean 2.89 Å and 8 Al at a mean 2.89 Å", "Voronoi_volume_A3": 17.1}, "guest_to_neighbours_A": {"Al": [2.8, 2.8, 2.8, 2.8, 2.8, 2.8, 2.8, 2.8], "Sc": [2.92, 2.92, 2.92, 2.92]}, "guest_Voronoi_volume_A3": 16.1, "largest_move_of_the_host_A": 0.1, "guest_Bader_charge_e": -1.27}}], "at_the_boundary": [{"form": "in place of Al, on the plane (the roomiest site)", "such_places_per_nm2": 1.81, "r²SCAN": {"site_without_the_guest": {"neighbours": "4 Sc at a mean 2.98 Å and 8 Al at a mean 2.94 Å", "Voronoi_volume_A3": 18.5}, "guest_to_neighbours_A": {"Al": [2.81, 2.81, 2.81, 2.81, 2.87, 2.88, 2.88, 2.88], "Sc": [2.89, 2.89, 3.05, 3.05]}, "guest_Voronoi_volume_A3": 17.3, "largest_move_of_the_host_A": 0.11, "guest_Bader_charge_e": -1.22, "segregation_energy_eV": -0.15}}, {"form": "in place of Al, 3.8 Å from the plane", "such_places_per_nm2": 3.61, "r²SCAN": {"site_without_the_guest": {"neighbours": "8 Al at a mean 2.90 Å and 4 Sc at a mean 2.89 Å", "Voronoi_volume_A3": 17.1}, "guest_to_neighbours_A": {"Al": [2.78, 2.78, 2.79, 2.8, 2.82, 2.83, 2.85, 2.85], "Sc": [2.9, 2.92, 2.92, 2.93]}, "guest_Voronoi_volume_A3": 16.3, "largest_move_of_the_host_A": 0.12, "guest_Bader_charge_e": -1.19, "segregation_energy_eV": 0.05}}, {"form": "in place of Al, 1.4 Å from the plane", "such_places_per_nm2": 3.61, "r²SCAN": {"site_without_the_guest": {"neighbours": "7 Al at a mean 2.88 Å and 4 Sc at a mean 2.89 Å", "Voronoi_volume_A3": 17.8}, "guest_to_neighbours_A": {"Al": [2.67, 2.81, 2.81, 2.87, 2.87, 2.88, 2.88], "Sc": [2.89, 2.92, 2.92, 2.95]}, "guest_Voronoi_volume_A3": 17.4, "largest_move_of_the_host_A": 0.14, "guest_Bader_charge_e": -1.25, "segregation_energy_eV": 0.06}}, {"form": "in place of Al, 2.6 Å from the plane", "such_places_per_nm2": 3.61, "r²SCAN": {"site_without_the_guest": {"neighbours": "8 Al at a mean 2.92 Å and 4 Sc at a mean 2.88 Å", "Voronoi_volume_A3": 17.4}, "guest_to_neighbours_A": {"Al": [2.77, 2.77, 2.86, 2.86, 2.87, 2.87, 2.88, 2.88], "Sc": [2.86, 2.91, 2.92, 2.94]}, "guest_Voronoi_volume_A3": 16.6, "largest_move_of_the_host_A": 0.12, "guest_Bader_charge_e": -1.09, "segregation_energy_eV": 0.12}}, {"form": "in place of Al, 3.9 Å from the plane (the tightest site)", "such_places_per_nm2": 7.22, "r²SCAN": {"site_without_the_guest": {"neighbours": "4 Sc at a mean 2.86 Å and 8 Al at a mean 2.90 Å", "Voronoi_volume_A3": 17.0}, "guest_to_neighbours_A": {"Al": [2.79, 2.79, 2.8, 2.8, 2.81, 2.82, 2.83, 2.86], "Sc": [2.81, 2.9, 2.9, 2.91]}, "guest_Voronoi_volume_A3": 16.1, "largest_move_of_the_host_A": 0.13, "guest_Bader_charge_e": -1.25, "segregation_energy_eV": 0.16}}, {"form": "in place of Al, 1.4 Å from the plane", "such_places_per_nm2": 7.22, "r²SCAN": {"site_without_the_guest": {"neighbours": "8 Al at a mean 2.86 Å and 3 Sc at a mean 2.94 Å", "Voronoi_volume_A3": 17.7}, "guest_to_neighbours_A": {"Al": [2.64, 2.75, 2.77, 2.79, 2.82, 2.84, 2.84, 2.85], "Sc": [2.92, 2.93, 2.97]}, "guest_Voronoi_volume_A3": 16.6, "largest_move_of_the_host_A": 0.15, "guest_Bader_charge_e": -1.44, "segregation_energy_eV": 0.23}}], "lowest_form": {"segregation_energy_eV": {"r²SCAN": -0.15, "PBEsol": -0.08, "RPBE": -0.03}, "agreement": "In r²SCAN and PBEsol the boundary binds the guest. In RPBE the value is within 0.05 eV of zero. They span 0.12 eV, or 80% of the largest."}, "cohesion": {"method": "The cell is parted at the weakest cut that was found for the clean boundary (others may be as weak) by 13 Å of vacuum, with a dipole correction, and relaxed. The change in the work of separation is the guest's energy on the faces less that in its lowest form at the boundary (Rice and Wang's measure), so a positive one strengthens it and a negative one embrittles it. This is ideal brittle parting, with no plasticity, and it matters only as far as the guest gathers there. r²SCAN relaxed 5 of the potential's forms on the faces.", "lab_check": "Too few measurements could be compared to pass or fail our changes to cohesion in conducting compounds. r²SCAN had the right sign for 0 of 2 guests that mechanical tests find to strengthen NiAl's boundaries, or for 2 of 2 with the guest left where the cut finds it. No other compound was checked.", "with_the_guest_in_its_lowest_form_on_or_just_under_either_face": {"form": "in place of Al, 2.4 Å beneath the outermost plane of a face that ends in Al and Sc", "r²SCAN": {"site_without_the_guest": {"neighbours": "8 Al at a mean 2.90 Å and 4 Sc at a mean 2.88 Å", "Voronoi_volume_A3": 17.1}, "guest_to_neighbours_A": {"Sc": [2.77, 2.87, 2.94, 2.94], "Al": [2.78, 2.8, 2.81, 2.82, 2.82, 2.85, 2.86, 2.88]}, "guest_Voronoi_volume_A3": 16.2, "largest_move_of_the_host_A": 0.23, "guest_Bader_charge_e": -1.23, "change_in_work_function_eV": 0.0, "segregation_energy_eV": 0.17}, "change_in_work_of_separation_eV_per_guest": {"r²SCAN": 0.31, "PBEsol": 0.24, "RPBE": 0.26}, "at_this_coverage": {"r²SCAN": {"J_m2": 0.04, "percent_of_the_clean_work": 1.7}}, "agreement": "The methods agree on the sign. In r²SCAN, PBEsol and RPBE it raises the work of separation of the boundary. They span 0.07 eV, or 23% of the largest."}, "with_the_guest_left_where_that_cut_finds_it": {"form": "1.5 Å beneath the outermost plane of a face that ends in Al and Sc, though open to the vacuum, with one Al site left empty 1.5 Å away", "r²SCAN": {"site_without_the_guest": {"neighbours": "4 Al at a mean 2.78 Å and 3 Sc at a mean 2.92 Å"}, "guest_off_that_site_A": 1.54, "guest_to_neighbours_A": {"Al": [2.5, 2.5, 2.54, 2.54, 2.56], "Sc": [3.1, 3.12, 3.12, 3.56, 3.64, 3.68, 3.79]}, "largest_move_of_the_host_A": 0.57, "change_in_work_function_eV": -0.07, "segregation_energy_eV": 0.67}, "change_in_work_of_separation_eV_per_guest": {"r²SCAN": 0.82, "PBEsol": 0.9, "RPBE": 0.73}, "at_this_coverage": {"r²SCAN": {"J_m2": 0.12, "percent_of_the_clean_work": 4.6}}, "agreement": "The methods agree on the sign. In r²SCAN, PBEsol and RPBE it raises the work of this parting, which isn't the easiest. They span 0.17 eV, or 19% of the largest."}}, "structure": {"about": "The lowest form at the boundary, relaxed in r²SCAN, in Å, from the guest outwards. The boundary is normal to z.", "cell": [[11.559, 0.0, 0.0], [-2.89, 9.584, 0.0], [0.0, 0.0, 27.679]], "atoms": "Mo 0.00 0.00 0.00; Al 1.37 2.06 1.34; Al -1.36 2.06 -1.34; Al -1.36 2.06 1.34; Al 1.37 2.06 -1.34; Al 1.38 -0.45 2.48; Al 1.39 -0.45 -2.48; Al -1.39 -0.45 -2.48; Al -1.39 -0.45 2.48; Sc 2.89 -0.12 0.00; Sc -2.89 -0.12 0.00; Sc -0.01 -2.70 1.43; Sc 0.00 -2.70 -1.43; Al 0.00 1.67 -3.83; Al 0.00 1.67 3.83; Al -2.89 -2.71 -1.39; Al 2.89 -2.71 1.38; Al -2.90 -2.71 1.38; Al 2.90 -2.71 -1.38; Al -1.40 4.68 0.00; Al 1.42 4.69 0.00; Al 4.32 2.13 1.35; Al 4.33 2.13 -1.35; Al -4.33 2.13 -1.35; Al -4.33 2.13 1.35; Al 4.30 -0.48 2.56; Al -4.31 -0.48 -2.56; Al -4.31 -0.48 2.56; Al 4.31 -0.48 -2.56; Sc 0.01 4.30 -2.63; Sc 0.00 4.30 2.63; Sc 2.88 1.66 3.85; Sc 2.89 1.66 -3.85; Sc -2.89 1.67 -3.85; Sc -2.89 1.67 3.85; Al 1.45 -3.11 3.83; Al -1.45 -3.11 -3.83; Al 1.45 -3.11 -3.83; Al -1.46 -3.11 3.83; Sc 0.00 -0.94 -5.06; Sc -0.01 -0.94 5.06; Al 2.88 4.22 2.54; Al 2.88 4.22 -2.54; Al -2.88 4.24 -2.55; Al -2.88 4.24 2.55; Al 5.78 0.00 0.00; Al -2.88 -0.94 -5.05; Al 2.88 -0.95 5.05; Al 2.89 -0.95 -5.05; Al -2.89 -0.95 5.05; Al 4.36 4.71 0.00; Al -4.39 4.70 0.00; Al -1.45 3.85 -5.07; Al 1.45 3.84 5.07; Al 1.45 3.84 -5.07; Al -1.45 3.85 5.07; Sc 5.77 -2.69 1.47; Sc 5.78 -2.69 -1.47; Al -1.44 1.23 -6.31; Al 1.44 1.22 6.31; Al 1.45 1.22 -6.31; Al -1.45 1.23 6.31; Al -4.34 -3.14 -3.85; Al 4.33 -3.13 3.85; Al 4.34 -3.13 -3.85; Al -4.34 -3.13 3.85; Al -5.78 1.66 -3.81; Al -5.78 1.66 3.81; Al 0.00 -3.55 -6.31; Al 0.00 -3.55 6.31; Sc -5.78 4.29 -2.62; Sc -5.79 4.29 2.62; Al 4.33 3.84 5.07; Al -4.33 3.84 -5.07; Al 4.33 3.84 -5.07; Al -4.34 3.84 5.07; Sc 5.78 -0.94 5.04; Sc 5.78 -0.94 -5.03; Al 4.33 1.23 6.31; Al -4.34 1.23 -6.31; Al 4.34 1.23 -6.31; Al -4.34 1.23 6.31; Sc 2.88 -3.55 6.30; Sc -2.88 -3.56 -6.30; Sc 2.89 -3.56 -6.30; Sc -2.89 -3.56 6.30; Al -1.44 -1.38 -7.54; Al 1.45 -1.38 -7.54; Al 1.44 -1.38 7.54; Al -1.45 -1.38 7.54; Al 0.00 3.41 -7.53; Al 0.00 3.41 7.53; Sc -2.89 3.41 -7.53; Sc 2.89 3.41 7.54; Sc 2.89 3.41 -7.54; Sc -2.89 3.41 7.53; Al -4.34 -1.38 -7.53; Al 4.33 -1.38 7.54; Al 4.34 -1.38 -7.53; Al -4.34 -1.38 7.53; Sc 0.00 0.79 -8.80; Sc 0.00 0.79 8.80; Al 5.78 -3.56 6.31; Al 5.78 -3.55 -6.31; Al -2.89 0.80 -8.79; Al 2.89 0.80 8.79; Al 2.89 0.80 -8.79; Al -2.89 0.80 8.79; Al -1.45 -3.99 -8.77; Al 1.45 -3.99 -8.77; Al 1.45 -3.99 8.77; Al -1.45 -3.99 8.77; Al -5.78 3.41 -7.53; Al -5.78 3.41 7.53; Al 0.00 -1.82 -10.03; Al 0.00 -1.82 10.03; Al -1.45 2.98 -9.99; Al 1.45 2.98 -9.99; Al 1.44 2.98 9.99; Al -1.45 2.98 9.99; Sc -5.78 0.79 -8.80; Al 4.33 -3.99 -8.77; Al -4.33 -3.99 -8.77; Al 4.33 -3.99 8.77; Sc -5.78 0.79 8.81; Al -4.33 -3.99 8.77; Sc -2.89 -1.82 -10.01; Sc 2.89 -1.82 -10.01; Sc 2.89 -1.82 10.01; Sc -2.89 -1.82 10.01; Al 4.33 2.98 -9.99; Al -4.33 2.98 -9.99; Al 4.33 2.98 9.99; Al -4.34 2.98 9.99; Al -1.45 0.32 -11.29; Al 1.45 0.32 -11.29; Al -1.46 0.32 11.29; Al 1.45 0.32 11.29; Al 5.78 -1.82 -10.03; Al 5.78 -1.82 10.03; Sc 0.00 -4.46 -11.22; Sc 0.00 -4.46 11.23; Al -4.33 0.32 -11.29; Al 4.33 0.32 -11.29; Al 4.32 0.32 11.29; Al -4.33 0.32 11.29; Al 2.89 -4.40 -11.28; Al -2.89 -4.40 -11.28; Al 2.89 -4.40 11.28; Al -2.89 -4.40 11.28; Sc 0.00 2.53 -12.37; Sc 0.00 2.53 12.37; Al 1.43 -2.30 -12.48; Al -1.44 -2.30 -12.48; Al 1.43 -2.30 12.49; Al -1.44 -2.30 12.49; Al 2.89 2.54 -12.45; Al -2.89 2.54 -12.45; Al 2.89 2.54 12.45; Al -2.89 2.54 12.45; Sc 5.78 -4.46 -11.22; Sc 5.78 -4.46 11.22; Al 4.34 -2.30 -12.48; Al -4.35 -2.30 -12.48; Al 4.34 -2.30 12.49; Al -4.35 -2.30 12.49; Al 0.00 -0.16 -13.84; Sc -5.78 2.53 -12.37; Sc -5.78 2.53 12.37; Sc 2.89 -0.04 -13.84; Sc -2.89 -0.04 -13.84; Al 1.48 4.70 -13.84; Al -1.48 4.70 -13.84; Al 5.78 -0.16 -13.84; Al 4.30 4.70 -13.84; Al -4.30 4.70 -13.84"}, "run_times": ["relaxations with the learned potential PET-MAD, which propose the guest's sites, 3 runs (108 to 176 atoms): 115 to 197 s each on 16 vCPUs (AMD EPYC, Intel Xeon).", "r²SCAN relaxation, 17 runs (108 to 176 atoms): 72 to 831 s each on 8 vCPUs (AMD EPYC, Intel Xeon, Intel Xeon 6975P-C).", "r²SCAN single point, with a search for lower electronic states, in the DFT code, 2 runs (108 atoms): 221 to 335 s each on 8 vCPUs (AMD EPYC).", "PBEsol stresses of the perfect crystal, for its lattice, in the DFT code (4 atoms): 5 s on 16 vCPUs (AMD EPYC).", "PBEsol single point, with a search for lower electronic states, in the DFT code, 2 runs (108 atoms): 88 to 95 s each on 8 vCPUs (AMD EPYC, AMD EPYC 9755).", "RPBE stresses of the perfect crystal, for its lattice, in the DFT code (4 atoms): 5 s on 16 vCPUs (AMD EPYC).", "RPBE single point, with a search for lower electronic states, in the DFT code, 2 runs (108 atoms): 106 to 125 s each on 8 vCPUs (AMD EPYC).", "r²SCAN single point, with a search for lower electronic states, in the DFT code, 7 runs (176 atoms): 1,101 to 1,585 s each on 16 vCPUs (AMD EPYC, Intel Xeon).", "PBEsol single point, with a search for lower electronic states, in the DFT code, 2 runs (176 atoms): 302 to 333 s each on 16 vCPUs (AMD EPYC 9755, Intel Xeon 6975P-C).", "RPBE single point, with a search for lower electronic states, in the DFT code, 2 runs (176 atoms): 324 to 405 s each on 16 vCPUs (AMD EPYC 9755, Intel Xeon 6975P-C).", "r²SCAN single point, with a search for lower electronic states, in the DFT code, in which at least one calculation stopped for want of memory: 125 s on 16 vCPUs (AMD EPYC).", "r²SCAN single point, with a search for lower electronic states, in the DFT code, 5 runs (176 atoms): 58 to 97 s each on one H100.", "r²SCAN relaxation (176 atoms): 57 s on one H100.", "PBEsol single point, with a search for lower electronic states, in the DFT code, 3 runs (176 atoms): 26 to 30 s each on one H100.", "RPBE single point, with a search for lower electronic states, in the DFT code, 3 runs (176 atoms): 27 to 28 s each on one H100."]}